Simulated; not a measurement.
{"material": "amorphous Ge₂₈As₁₀Se₅₃S₉", "family": "infrared chalcogenide glasses", "design": {"base": "Se", "second": "As", "second_percent": 10, "third": "S", "third_percent": 9, "fourth": "Ge", "fourth_percent": 28}, "nominal_atomic_percent": {"As": 10.0, "Ge": 28.0, "S": 9.0, "Se": 53.0}, "method": "A learned potential (a NEP) cooled 6 melts of about 100 atoms (starting temperature 1200 K) at 0.7 K/ps, under 0.3 GPa, and another, PET-MAD, annealed them. r²SCAN+rVV10 then relaxed each glass's atoms and volume at 0 K. The melts were cooled under a load, which was chosen to bring six trial glasses near their measured densities. So fast a quench leaves more disorder than a real glass has, and the composition may really crystallise or unmix. VASP then calculated the cells in r²SCAN+rVV10 at one k-point, without spin. A cell counts as relaxed if no force is over 0.15 eV/Å. A learned potential proposes how the ions follow a strain or a field, and directions in which it slides are pinned. That can leave one cell's modulus a fifth too high. The moduli are Voigt's averages, an upper bound. Neighbours are counted within 0.4 Å of the sum of their covalent radii but not across four-membered rings, and their means are over the atoms. The mean bond length averages each kind of bond's median. The formation energy is from the elements' crystals and molecules, whose runs had their own cutoff and k-meshes, with no correction. The electrons' responses are plain r²SCAN's. The spectrum is of independent electrons on a finer mesh, with the empty bands raised by HSE06's shift. Tauc's line is fitted where α is 100,000 to 400,000 per cm. The index is at 1550 nm, from that spectrum alone. The index leaves out the defects' absorption, below the Tauc gap or under 0.25 eV in r²SCAN. A nearly gapless cell's index can be a fifth from the others'.", "check_against_measurements": {"summary": "Against measurements on chalcogenide films and glasses, this method's mean error, and its root-mean-square error in a change, were: density 3% low and 4% (32 cases, and 1 with no value); Young's modulus 14% low and 20% (32 cases); index 7% high and 11% (18 cases); dielectric constant κ 4% high and 24% (8 cases, and 2 with no value); Tauc gap 22% low and 29% (27 cases). Over amorphous materials of all sorts, they were 1% high and 2% for 50 bond lengths, and 1% high and 13% for 53 coordination numbers. Between like materials the Tauc gap did no better than predicting no change. There were too few cases to judge dielectric constant κ. No formation energy or thermal conductivity was compared.", "properties": {"density": {"bar": "met", "least_change_taken_as_resolved": "10%"}, "Young's modulus": {"bar": "missed, with an error in a change of 20%, against a bar of 13% and 44% for predicting no change", "least_change_taken_as_resolved": "22%"}, "refractive index": {"bar": "missed, with an error in a change of 11%, against a bar of 3.5% and 22% for predicting no change", "least_change_taken_as_resolved": "13%"}, "mean bond length": {"bar": "missed, with an error in a change of 2.7% among films, against a bar of 2% and 22% for predicting no change", "least_change_taken_as_resolved": "4%"}, "mean coordination number": {"bar": "missed, with an error in a change of 13% (15% among films), against a bar of 10% and 69% for predicting no change", "least_change_taken_as_resolved": "17%"}}, "failed": {"Tauc gap, between like materials": "an error in a change of 29%, against a bar of 9% and 24% for predicting no change"}}, "remarks": ["Tauc's line is fitted to the cells' mean r²SCAN spectrum of independent electrons, raised by that much, where α is 100,000 to 400,000 cm⁻¹."], "density_g_per_cm3": {"mean": 4.154, "standard_error": 0.031, "cells": 6}, "youngs_modulus_gpa": {"mean": 18.515, "standard_error": 1.156, "cells": 6}, "refractive_index": {"mean": 2.587, "standard_error": 0.034, "cells": 4}, "static_dielectric_constant": {"mean": 9.665, "standard_error": 0.697, "cells": 4}, "tauc_gap_ev": {"mean": 1.634, "standard_error": 0.05, "cells": 4}, "mean_coordination": {"mean": 2.647, "standard_error": 0.008, "cells": 6}, "mean_bond_length_angstrom": {"mean": 2.376, "standard_error": 0.002, "cells": 6}, "formation_energy_ev_per_atom": {"mean": -0.173, "standard_error": 0.003, "cells": 6}, "reuss_lower_bound_on_youngs_modulus_gpa": 15.61, "neighbours": {"As": {"As": {"number": 0.4, "median_distance_angstrom": 2.522}, "Ge": {"number": 0.317, "median_distance_angstrom": 2.481}, "S": {"number": 0.15, "median_distance_angstrom": 2.295}, "Se": {"number": 2.15, "median_distance_angstrom": 2.425}}, "Ge": {"As": {"number": 0.113, "median_distance_angstrom": 2.481}, "Ge": {"number": 0.071, "median_distance_angstrom": 2.501}, "S": {"number": 0.607, "median_distance_angstrom": 2.248}, "Se": {"number": 3.06, "median_distance_angstrom": 2.382}}, "S": {"As": {"number": 0.167, "median_distance_angstrom": 2.295}, "Ge": {"number": 1.889, "median_distance_angstrom": 2.248}}, "Se": {"As": {"number": 0.406, "median_distance_angstrom": 2.425}, "Ge": {"number": 1.616, "median_distance_angstrom": 2.382}}}, "spectrum": {"note": "Near and below the gap it includes the defect states that so fast a quench leaves.", "photon_energy_ev": [0.6, 1.1, 1.6, 2.1, 2.6, 3.1, 3.6, 4.1, 4.6], "epsilon_2": [0.0, 0.045, 0.505, 1.188, 2.962, 4.707, 5.967, 6.805, 7.314]}, "notes_on_the_results": {"remarks": ["HSE06's highest filled and lowest empty levels at Γ, which may be a defect's, lie 1.26, 1.70, 1.54, 1.19 eV apart in the cells. It puts the six levels on each side of the gap 0.53 eV further apart, on average, than r²SCAN does.", "The cells' own indices are 2.548, 2.571, 2.542, 2.685, and those cells' mean density is 4.133 g/cm³."]}, "run_times": ["melt and quench on a learned NEP in LAMMPS, and an anneal on PET-MAD-S 1.6, 6 runs (100 atoms): 958 to 1,027 s each on 4 vCPUs (AMD EPYC).", "r²SCAN+rVV10 relaxation in VASP, 6 runs (100 atoms): 809 to 1,643 s each on 16 vCPUs (AMD EPYC).", "r²SCAN response to a field in VASP, 4 runs (100 atoms): 1,312 to 2,097 s each on 16 vCPUs (AMD EPYC, Intel Xeon).", "r²SCAN+rVV10 force constants in VASP, 4 runs (100 atoms): 460 to 775 s each on 16 vCPUs (AMD EPYC, Intel Xeon).", "r²SCAN+rVV10 elastic constants in VASP, 6 runs (100 atoms): 774 to 3,764 s each on 16 vCPUs (AMD EPYC, Intel Xeon).", "HSE06 levels in VASP, 4 runs (100 atoms): 168 to 296 s each on 16 vCPUs (AMD EPYC).", "r²SCAN optical spectrum in VASP, 4 runs (100 atoms): 418 to 933 s each on 16 vCPUs (AMD EPYC, Intel Xeon)."]}